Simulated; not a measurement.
{"formula": "Bi2GeSe4", "space_group": "R-3m", "property": "point defect", "of": {"defect": "Se vacancy", "site": ["Se", "6c", 0, 0, 0.1307]}, "method": {"name": "r²SCAN+rVV10 supercell at one k-point, searched from several starting structures in PBEsol, corrected for its size, and set against HSE06's band edges", "program": "VASP 6.6.1, with our DFT code for the band edges and the permittivity, and pydefect 0.10.1 for the correction", "known_error": "Seven anion vacancies' levels were 0.6 eV from measured ones on average; formation energies were 0.5 eV off for Schottky and Frenkel pairs, nearly all in halides, and a like calculation of neutral oxygen vacancies was 0.8 eV off."}, "notes": ["The remaining notes are on the crystal's structure and ground state.", "The ground state's two gaps alone don't show whether spin–orbit coupling has inverted the bands.", "Without spin–orbit coupling, the gap in r²SCAN+rVV10 of a compound of Pb, Bi or Po can be far wider than the real one, as it is in PbTe and Bi₂Te₃.", "With spin–orbit coupling a gap in r²SCAN+rVV10 is usually too narrow, unless the bands are inverted, so it needn't be nearer the real one than the gap without."], "caution": "Some of these results are doubtful; see the notes after them.", "values": {"host_band_gap_eV": 0.86, "stable_charges": [2, 0], "further_charges_may_be_stable": true, "transition_levels": [{"charges": "+2/0", "above_valence_band_eV": 0.67, "below_conduction_band_eV": 0.18}], "formation_energy_with_fermi_level_at_valence_band_top_eV": {"+2": 0.06, "0": 1.4}, "formation_energy_with_fermi_level_in_mid_gap_eV": 0.91, "growth_for_these_energies": {"favours_the_defect": "most", "chemical_potentials_from_elements_at_0_K_eV": {"Se": -0.48}, "in_equilibrium_with": ["the phases into which the crystal would decompose, in its place", "elemental Ge", "solid GeSe from Alexandria"]}, "opposite_growth": {"chemical_potentials_from_elements_at_0_K_eV": {"Se": -0.42}, "in_equilibrium_with": ["the phases into which the crystal would decompose, in its place", "solid GeSe from Alexandria", "solid GeSe₂ from the Materials Project"], "adds_to_formation_energy_eV": 0.07}}, "structure": {"cell": {"a": 4.092, "c": 39.115}, "sites": [["Bi", "6c", 0, 0, 0.4237], ["Ge", "3a", 0, 0, 0], ["Se", "6c", 0, 0, 0.1307], ["Se", "6c", 0, 0, 0.2935]], "relaxed_in": "r²SCAN+rVV10", "starting_structure": "a calculated one from the Alexandria database"}, "ground_state": {"method": "r²SCAN+rVV10", "program": "our DFT code", "energy_above_hull_meV_per_atom": 27, "magnetic_order": "none"}, "notes_on_the_results": {"notes": ["Charges from +2 to 0 were calculated, in a supercell of 49 atoms whose images lie 10.8 Å apart. There, at one mean-value k-point, away from Γ, VASP relaxed eight defect structures with PBEsol, and then, with r²SCAN+rVV10, the best at each charge that the defect held. A relaxation stops, often at its first step in the second functional, once it is predicted to gain under 4 meV more in the first or 8 meV in the second, and that gain is counted. One that runs out of steps may have up to 50 meV left. The size correction (after Kumagai and Oba) uses a static permittivity taken as 20 to over 200 by axis. In our DFT code's perturbation theory with r²SCAN a polar vibration is too near zero in frequency to fix the permittivity, and that vibration is taken as real and very soft. Of two sites it is on the one that is lowest at a charge of +2, by 0.29 eV in PBEsol. Its other charges were started only there, and on another site its levels may differ.", "Aligned by the mean electrostatic potential, HSE06's valence-band top lies 0.12 eV below r²SCAN+rVV10's, and its conduction-band bottom 0.07 eV above r²SCAN+rVV10's, whose gap is 0.67 eV with the supercell's settings. These values leave out spin–orbit coupling, which narrows the ground state's gap by 0.46 eV. Unless it is said below, a deep level stays put while those edges move, so its depth changes by that edge's shift.", "The level (+2/0) takes more than one electron at once (negative U), and there the charge +1 lies 0.18 eV higher by a hydrogen-like estimate.", "At a charge of +2, its 3 nearest Bi (at first 2.84 Å away) move about 0.15 Å outwards. At a charge of 0, its 3 nearest Bi (at first 2.84 Å away) move about 0.15 Å inwards.", "These energies put the crystal 27 meV per atom above its competing phases of other formulas, which is within the functional's error, so it is taken as level with them, which narrows the chemical potentials' range or fixes them.", "No run was made at a negative charge, since the search stops where PBEsol shows no level of the defect's own for more electrons, so such a state isn't ruled out."]}, "run_times": {"this_property": ["Our DFT code, r²SCAN single point, 2 runs (7 atoms): 9 s (64 k-points) and 13 s (256 k-points) on 4 vCPUs (AMD EPYC).", "Our DFT code, r²SCAN single point with band energies, 2 runs (7 atoms, 64 k-points): 7 s (bands at 3 k-points) and 14 s (bands at 49 k-points) on 4 vCPUs (AMD EPYC).", "Our DFT code, HSE06 single point with band energies (7 atoms, 100 k-points, bands at 4 k-points): 62 s on 16 vCPUs (AMD EPYC).", "Our DFT code, r²SCAN single point with band energies (7 atoms, 98 k-points, bands at 4 k-points): 7 s on 4 vCPUs (AMD EPYC).", "Our DFT code, r²SCAN DFPT Γ-point phonons, permittivity and Born charges with their ground state (7 atoms, 256 k-points, 800-point k-mesh for the density and further k-points of its own for the field's response): 81 s on 16 vCPUs (AMD EPYC).", "Our DFT code, r²SCAN DFPT Γ-point phonons with their ground state (7 atoms, 968 k-points): 91 s on 16 vCPUs (AMD EPYC).", "pydefect, finite-size charge corrections, 7 runs: 2 to 4 s each on 4 vCPUs (AMD EPYC), summing to 19 s.", "Its runs, timed or not, include those on the perfect crystal, and any on an element, but not those behind its hull of competing phases."]}}